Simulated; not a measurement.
{"material": "YB₂ on O-terminated diamond(001)", "family": "contacts to diamond", "design": {"semiconductor": "diamond", "face": "(001)", "contact": "YB2", "termination": "O"}, "name": "YB₂ on O-terminated diamond(001)", "semiconductor": "diamond", "semiconductor_face": "(001)", "contact": "YB2", "contact_structure": "relaxed from COD 1510853", "contact_space_group": "P6/mmm", "spin": "none, so any magnetic order is left out", "terminating_element": "O", "segregated_element": null, "method": "Periodic cells of alternating semiconductor and contact, each with two interfaces and its own orientation of the contact, which takes the strain. The learned potential PET-MAD chose each cell's endings and arrangement. Our DFT code then relaxed all but the semiconductor's middle in r²SCAN (PAW, 480 eV). A barrier joins r²SCAN's Fermi level to the bulk's HSE06 band edges through the electrostatic potential in that middle, with spin–orbit coupling in the valence edge. It and the interface energy are means of the cell's two interfaces. The interface energy is against the bulk semiconductor and the strained contact, whose strain energy is the learned potential's, at the chemical potentials given, which are in the middle of any range that is left free, and against the pure element for any added atoms. That with no reservoir has each cell at the potentials that favour it least, of those that the two crystals allow. A relaxation has settled once its forces are under 0.12 eV/Å and the next step promises under 0.03 eV, or once they are under 0.35 eV/Å and two steps have gained under 0.03 eV.", "check_against_measurements": {"summary": "This method failed its comparison with measurements on such contacts. Against published hole barriers of 38 contacts on bare or terminated diamond, it was 0.62 eV off (root mean square), and 0.31 eV too high on average. The difference between two contacts or terminations was 0.66 eV off, which ties with the 0.67 eV of predicting none. Compounds and interface energies are unchecked. That comparison came before terminated faces were made to keep their order, and a rerun of most of those cases was no better. The calculated gap is 5.30 eV, against a measured 5.47 (as quoted by Baumann and Nemanich, Journal of Applied Physics 83, 2072, 1998). So these values are this method's, and aren't known to be a real contact's.", "properties": {}}, "notes": ["with one cell, the barrier is that of the arrangement found, and another search could give a different one", "the interface energy includes the added atoms' binding, against their own gas or crystal, so it can be negative", "every interface is clean and at 0 K; the search lets the outer 3 to 4 Å of each crystal mix, which for a reactive metal can take up most or all of the contact, as that may be only 11 Å thick", "the search is short and can miss the lowest arrangement, and the barriers have no image lowering or band bending", "the k-mesh is shifted to leave out the zone's centre, so states at a band's very edge aren't sampled; a negative barrier means that the Fermi level lies in the band, and its size is rough", "VASP supplied the band edges' small steps from the k-mesh to the true extrema, and the spin–orbit shift", "each face has one terminating atom for each of its outer atoms, and the search favoured arrangements that keep that layer on it under the contact"], "caution": "Some of these results are doubtful; see the notes after them.", "electron_barrier_eV": 4.72, "hole_barrier_eV": 0.58, "hse06_band_gap_eV": 5.3, "interface_energy_J_per_m2": -5.23, "interface_energy_with_no_reservoir_J_per_m2": -4.62, "values_are": "means over the cells", "cells_without_a_result": 0, "barrier_standard_error_eV": 0.52, "barrier_standard_error_is": "from the 0.52 eV by which such a contact's cells usually scatter", "chemical_potentials_against_the_elements_eV": {"C": 0.0, "Y": -0.96, "B": -0.48}, "cells": [{"contact_face": "(10-10)", "contact_strains_percent": [4.5, -4.9], "area_angstrom2": 50.7, "formula": "C160B32O16Y20", "electron_barrier_eV": 4.72, "hole_barrier_eV": 0.58, "interface_energy_J_per_m2": -5.23, "k_mesh": [6, 4, 1], "largest_force_eV_per_angstrom": 0.337, "relaxation_settled": true, "thickest_mixed_layer_angstrom": 0.0, "contact_atoms": 52, "contact_atoms_over_3.6_angstrom_from_the_semiconductors": 44, "structure_from_the_learned_potential": {"lattice_angstrom": [[-5.035, 0.0, 0.0], [-2.518, -10.071, 0.0], [0.081, 2.573, 34.598]], "species": ["Y", "Y", "Y", "Y", "B", "B", "B", "B", "B", "B", "B", "B", "Y", "Y", "Y", "Y", "O", "O", "O", "O", "O", "O", "O", "O", "C", "C", "C", "C", "C", "C", "C", "C", "C", "C", "C", "C", "C", "C", "C", "C", "C", "C", "C", "C", "C", "C", "C", "C", "C", "C", "C", "C", "C", "C", "C", "C", "C", "C", "C", "C", "C", "C", "C", "C", "C", "C", "C", "C", "C", "C", "C", "C", "C", "C", "C", "C", "C", "C", "C", "C", "C", "C", "C", "C", "C", "C", "C", "C", "C", "C", "C", "C", "C", "C", "C", "C", "C", "C", "C", "C", "C", "C", "C", "C", "C", "C", "C", "C", "C", "C", "C", "C", "C", "C", "C", "C", "C", "C", "C", "C", "C", "C", "C", "C", "C", "C", "C", "C", "C", "C", "C", "C", "C", "C", "C", "C", "C", "C", "C", "C", "C", "C", "C", "C", "C", "C", "C", "C", "C", "C", "C", "C", "C", "C", "C", "C", "C", "C", "C", "C", "C", "C", "C", "C", "C", "C", "C", "C", "C", "C", "C", "C", "C", "C", "C", "C", "C", "C", "C", "C", "C", "C", "C", "C", "O", "O", "O", "O", "O", "O", "O", "O", "Y", "Y", "Y", "Y", "B", "B", "B", "B", "B", "B", "B", "B", "Y", "Y", "Y", "Y", "B", "B", "B", "B", "B", "B", "B", "B", "Y", "Y", "Y", "Y", "B", "B", "B", "B", "B", "B", "B", "B"], "cartesian_positions_angstrom": [[-5.018, -2.512, -13.056], [-6.256, -7.534, -13.059], [-3.007, -4.982, -13.049], [-1.979, -0.037, -13.026], [-3.743, -7.536, -12.206], [-5.532, -4.965, -11.999], [-4.495, -0.057, -12.003], [-2.503, -2.516, -11.95], [-2.875, -8.801, -11.61], [-4.602, -6.268, -11.589], [-3.521, -1.28, -11.346], [-1.472, -3.743, -11.332], [-3.841, -3.713, -9.759], [-1.23, -1.407, -9.685], [-6.348, -6.051, -9.52], [-6.245, -9.071, -9.513], [-2.506, -7.577, -8.426], [-5.057, -7.552, -8.422], [-2.577, -2.524, -8.386], [-2.39, -0.071, -8.355], [-2.64, -4.972, -8.366], [-5.033, -2.541, -8.338], [-5.04, -0.073, -8.333], [-5.048, -4.983, -8.322], [-2.95, -7.563, -7.13], [-4.616, -7.55, -7.129], [-2.934, -2.502, -7.079], [-4.618, -2.502, -7.054], [-2.058, -0.034, -7.044], [-2.98, -5.017, -7.058], [-0.396, -0.028, -7.037], [-4.617, -5.018, -7.036], [-4.948, -8.812, -6.261], [-2.604, -6.297, -6.27], [-2.597, -8.811, -6.252], [-4.956, -6.296, -6.255], [-2.607, -3.769, -6.233], [-2.511, -1.272, -6.224], [-4.957, -3.764, -6.218], [-5.028, -1.267, -6.212], [-6.295, -8.798, -5.417], [-6.294, -6.295, -5.436], [-1.262, -3.791, -5.411], [-1.253, -1.33, -5.318], [-3.771, -1.194, -5.318], [-3.775, -8.814, -5.276], [-3.777, -6.308, -5.282], [-3.777, -3.76, -5.258], [-6.294, -7.54, -4.5], [-1.266, -5.044, -4.497], [-1.258, -2.551, -4.456], [-6.29, -10.042, -4.457], [-1.26, -0.019, -4.429], [-3.778, -2.497, -4.425], [-3.775, -7.557, -4.412], [-3.774, -5.039, -4.416], [-5.036, -10.071, -3.561], [-5.036, -7.553, -3.561], [-5.036, -5.036, -3.561], [-2.518, -10.071, -3.561], [-2.518, -7.553, -3.561], [-2.518, -5.036, -3.561], [-2.518, -2.518, -3.561], [-5.036, -2.518, -3.561], [-5.036, -8.812, -2.67], [-5.036, -6.294, -2.67], [-5.036, -3.777, -2.67], [-2.518, -8.812, -2.67], [-2.518, -6.294, -2.67], [-2.518, -3.777, -2.67], [-2.518, -1.259, -2.67], [-5.036, -1.259, -2.67], [-1.259, -1.259, -1.78], [-3.777, -8.812, -1.78], [-3.777, -6.294, -1.78], [-3.777, -1.259, -1.78], [-6.294, -8.812, -1.78], [-6.294, -6.294, -1.78], [-1.259, -3.777, -1.78], [-3.777, -3.777, -1.78], [-3.777, -10.071, -0.89], [-3.777, -7.553, -0.89], [-3.777, -5.036, -0.89], [-3.777, 0.0, -0.89], [-6.294, -7.553, -0.89], [-6.294, -5.036, -0.89], [-1.259, -2.518, -0.89], [-3.777, -2.518, -0.89], [-5.036, -2.518, 0.0], [-2.518, -10.071, 0.0], [-2.518, -7.553, 0.0], [-2.518, -2.518, 0.0], [-5.036, -10.071, 0.0], [-5.036, -7.553, 0.0], [-5.036, -5.036, 0.0], [-2.518, -5.036, 0.0], [-5.036, -1.259, 0.89], [-2.518, -8.812, 0.89], [-2.518, -6.294, 0.89], [-2.518, -1.259, 0.89], [-5.036, -8.812, 0.89], [-5.036, -6.294, 0.89], [-5.036, -3.777, 0.89], [-2.518, -3.777, 0.89], [-3.777, -3.777, 1.78], [-3.777, -1.259, 1.78], [-6.294, -8.812, 1.78], [-1.259, -3.777, 1.78], [-1.259, -1.259, 1.78], [-3.777, -8.812, 1.78], [-3.777, -6.294, 1.78], [-6.294, -6.294, 1.78], [-3.777, -2.518, 2.67], [-6.294, -10.071, 2.67], [-6.294, -7.553, 2.67], [-1.259, -2.518, 2.67], [-3.777, -10.071, 2.67], [-3.777, -7.553, 2.67], [-3.777, -5.036, 2.67], [-1.259, -5.036, 2.67], [-2.518, -5.036, 3.561], [-2.518, -2.518, 3.561], [-5.036, -10.071, 3.561], [-5.036, -5.036, 3.561], [-5.036, -2.518, 3.561], [-2.518, -10.071, 3.561], [-2.518, -7.553, 3.561], [-5.036, -7.553, 3.561], [-5.036, -6.3, 4.443], [-5.035, -3.776, 4.443], [-2.517, -6.292, 4.451], [-2.516, -3.778, 4.451], [-5.04, -1.255, 4.452], [-2.514, -8.807, 4.445], [-2.518, -1.26, 4.451], [-5.033, -8.815, 4.45], [-3.785, -6.295, 5.334], [-6.286, -6.294, 5.338], [-3.781, -1.255, 5.342], [-3.787, -3.773, 5.337], [-6.295, -8.817, 5.339], [-1.247, -3.774, 5.333], [-1.259, -1.252, 5.348], [-3.77, -8.818, 5.34], [-3.789, -5.04, 6.218], [-6.281, -5.032, 6.223], [-3.792, -2.508, 6.234], [-6.291, -7.558, 6.228], [-6.297, -10.069, 6.236], [-1.262, 0.002, 6.239], [-3.779, -7.558, 6.228], [-1.252, -2.515, 6.232], [-2.52, -5.037, 7.054], [-2.524, -2.509, 7.073], [-5.04, -10.052, 7.118], [-2.517, -7.586, 7.103], [-5.037, -7.533, 7.131], [-5.035, -0.022, 7.137], [-5.03, -5.029, 7.152], [-5.038, -2.513, 7.17], [-2.515, -3.782, 7.909], [-2.516, -6.302, 7.915], [-2.522, -1.242, 7.954], [-2.518, -8.887, 8.028], [-5.043, -8.749, 8.022], [-5.045, -6.283, 8.066], [-5.037, -3.778, 8.074], [-5.032, -1.258, 8.094], [-3.698, -6.288, 8.88], [-1.343, -3.778, 8.868], [-3.687, -3.789, 8.892], [-6.385, -6.292, 8.892], [-3.786, -8.818, 8.916], [-1.336, -1.251, 8.911], [-3.693, -1.26, 8.937], [-6.297, -8.813, 8.941], [-1.674, -2.527, 9.689], [-3.402, -7.549, 9.692], [-1.678, -5.035, 9.697], [-3.309, -2.54, 9.71], [-3.337, -5.043, 9.732], [-6.736, -7.543, 9.742], [-4.194, -10.065, 9.797], [-5.887, -10.051, 9.808], [-3.912, -7.53, 10.954], [-1.238, -2.579, 10.973], [-6.26, -5.023, 10.974], [-3.634, -2.614, 11.02], [-3.699, -5.046, 11.044], [-6.398, -7.508, 11.063], [-1.249, -0.034, 11.09], [-6.308, -10.062, 11.111], [-4.954, -1.524, 12.156], [-5.064, -6.216, 12.287], [-2.682, -8.607, 12.302], [-2.426, -3.86, 12.391], [-4.725, -3.759, 13.99], [-2.694, -6.234, 14.0], [-5.755, -8.707, 14.196], [-1.516, -1.184, 14.264], [-3.715, -5.001, 14.585], [-6.728, -7.44, 14.623], [-0.644, -2.528, 14.697], [-4.888, -9.967, 14.832], [-3.162, -2.499, 15.668], [-6.213, -4.99, 15.696], [-4.21, -7.443, 15.706], [-7.401, -9.982, 15.709], [-5.616, -2.467, 16.792], [-4.909, -9.994, 16.799], [-6.784, -7.48, 16.838], [-3.684, -4.973, 16.816], [-4.632, -3.72, 17.63], [-1.468, -1.194, 17.648], [-5.869, -8.738, 17.659], [-2.724, -6.222, 17.643], [-2.105, -3.709, 18.618], [-3.98, -1.195, 18.61], [-3.362, -8.748, 18.626], [-5.246, -6.228, 18.636], [-4.612, -3.705, 19.586], [-1.456, -1.185, 19.606], [-5.886, -8.757, 19.618], [-2.732, -6.23, 19.594], [-3.666, -4.966, 20.445], [-5.509, -2.44, 20.421], [-4.932, -10.006, 20.441], [-6.868, -7.495, 20.434]]}, "structure_relaxed_in_r2scan": {"lattice_angstrom": [[-5.035, 0.0, 0.0], [-2.518, -10.071, 0.0], [0.008, 2.544, 34.452]], "species": ["Y", "Y", "Y", "Y", "B", "B", "B", "B", "B", "B", "B", "B", "Y", "Y", "Y", "Y", "O", "O", "O", "O", "O", "O", "O", "O", "C", "C", "C", "C", "C", "C", "C", "C", "C", "C", "C", "C", "C", "C", "C", "C", "C", "C", "C", "C", "C", "C", "C", "C", "C", "C", "C", "C", "C", "C", "C", "C", "C", "C", "C", "C", "C", "C", "C", "C", "C", "C", "C", "C", "C", "C", "C", "C", "C", "C", "C", "C", "C", "C", "C", "C", "C", "C", "C", "C", "C", "C", "C", "C", "C", "C", "C", "C", "C", "C", "C", "C", "C", "C", "C", "C", "C", "C", "C", "C", "C", "C", "C", "C", "C", "C", "C", "C", "C", "C", "C", "C", "C", "C", "C", "C", "C", "C", "C", "C", "C", "C", "C", "C", "C", "C", "C", "C", "C", "C", "C", "C", "C", "C", "C", "C", "C", "C", "C", "C", "C", "C", "C", "C", "C", "C", "C", "C", "C", "C", "C", "C", "C", "C", "C", "C", "C", "C", "C", "C", "C", "C", "C", "C", "C", "C", "C", "C", "C", "C", "C", "C", "C", "C", "C", "C", "C", "C", "C", "C", "O", "O", "O", "O", "O", "O", "O", "O", "Y", "Y", "Y", "Y", "B", "B", "B", "B", "B", "B", "B", "B", "Y", "Y", "Y", "Y", "B", "B", "B", "B", "B", "B", "B", "B", "Y", "Y", "Y", "Y", "B", "B", "B", "B", "B", "B", "B", "B"], "cartesian_positions_angstrom": [[-5.004, -2.507, -13.017], [-6.245, -7.529, -13.076], [-3.018, -4.977, -13.033], [-1.925, -0.019, -13.02], [-3.728, -7.528, -12.164], [-5.565, -4.979, -12.023], [-4.425, -0.023, -12.039], [-2.485, -2.507, -12.003], [-2.819, -8.789, -11.62], [-4.633, -6.265, -11.608], [-3.46, -1.258, -11.397], [-1.499, -3.75, -11.362], [-3.812, -3.722, -9.719], [-1.241, -1.402, -9.629], [-6.34, -6.065, -9.489], [-6.248, -9.052, -9.482], [-2.509, -7.567, -8.437], [-5.046, -7.555, -8.427], [-2.556, -2.53, -8.38], [-2.409, -0.068, -8.366], [-2.627, -4.98, -8.373], [-5.01, -2.537, -8.362], [-5.055, -0.059, -8.348], [-5.02, -4.995, -8.344], [-2.947, -7.558, -7.128], [-4.597, -7.552, -7.119], [-2.937, -2.504, -7.065], [-4.612, -2.503, -7.054], [-2.07, -0.023, -7.044], [-2.974, -5.028, -7.05], [-0.412, -0.024, -7.035], [-4.604, -5.027, -7.037], [-4.951, -8.809, -6.265], [-2.604, -6.304, -6.267], [-2.595, -8.808, -6.26], [-4.965, -6.299, -6.257], [-2.592, -3.773, -6.244], [-2.512, -1.263, -6.236], [-4.96, -3.769, -6.23], [-5.03, -1.266, -6.221], [-6.292, -8.806, -5.434], [-6.302, -6.295, -5.435], [-1.258, -3.782, -5.417], [-1.259, -1.332, -5.329], [-3.769, -1.194, -5.329], [-3.774, -8.811, -5.28], [-3.781, -6.302, -5.277], [-3.771, -3.766, -5.269], [-6.295, -7.552, -4.508], [-1.26, -5.038, -4.501], [-1.259, -2.545, -4.458], [-6.293, -10.044, -4.464], [-1.259, -0.019, -4.438], [-3.776, -2.501, -4.432], [-3.776, -7.556, -4.414], [-3.777, -5.033, -4.414], [-5.036, -10.071, -3.561], [-5.036, -7.553, -3.561], [-5.036, -5.036, -3.561], [-2.518, -10.071, -3.561], [-2.518, -7.553, -3.561], [-2.518, -5.036, -3.561], [-2.518, -2.518, -3.561], [-5.036, -2.518, -3.561], [-5.036, -8.812, -2.67], [-5.036, -6.294, -2.67], [-5.036, -3.777, -2.67], [-2.518, -8.812, -2.67], [-2.518, -6.294, -2.67], [-2.518, -3.777, -2.67], [-2.518, -1.259, -2.67], [-5.036, -1.259, -2.67], [-1.259, -1.259, -1.78], [-3.777, -8.812, -1.78], [-3.777, -6.294, -1.78], [-3.777, -1.259, -1.78], [-6.294, -8.812, -1.78], [-6.294, -6.294, -1.78], [-1.259, -3.777, -1.78], [-3.777, -3.777, -1.78], [-3.777, -10.071, -0.89], [-3.777, -7.553, -0.89], [-3.777, -5.036, -0.89], [-3.777, 0.0, -0.89], [-6.294, -7.553, -0.89], [-6.294, -5.036, -0.89], [-1.259, -2.518, -0.89], [-3.777, -2.518, -0.89], [-5.036, -2.518, 0.0], [-2.518, -10.071, 0.0], [-2.518, -7.553, 0.0], [-2.518, -2.518, 0.0], [-5.036, -10.071, 0.0], [-5.036, -7.553, 0.0], [-5.036, -5.036, 0.0], [-2.518, -5.036, 0.0], [-5.036, -1.259, 0.89], [-2.518, -8.812, 0.89], [-2.518, -6.294, 0.89], [-2.518, -1.259, 0.89], [-5.036, -8.812, 0.89], [-5.036, -6.294, 0.89], [-5.036, -3.777, 0.89], [-2.518, -3.777, 0.89], [-3.777, -3.777, 1.78], [-3.777, -1.259, 1.78], [-6.294, -8.812, 1.78], [-1.259, -3.777, 1.78], [-1.259, -1.259, 1.78], [-3.777, -8.812, 1.78], [-3.777, -6.294, 1.78], [-6.294, -6.294, 1.78], [-3.777, -2.518, 2.67], [-6.294, -10.071, 2.67], [-6.294, -7.553, 2.67], [-1.259, -2.518, 2.67], [-3.777, -10.071, 2.67], [-3.777, -7.553, 2.67], [-3.777, -5.036, 2.67], [-1.259, -5.036, 2.67], [-2.518, -5.036, 3.561], [-2.518, -2.518, 3.561], [-5.036, -10.071, 3.561], [-5.036, -5.036, 3.561], [-5.036, -2.518, 3.561], [-2.518, -10.071, 3.561], [-2.518, -7.553, 3.561], [-5.036, -7.553, 3.561], [-5.033, -6.299, 4.447], [-5.034, -3.775, 4.446], [-2.516, -6.293, 4.45], [-2.516, -3.775, 4.454], [-5.033, -1.255, 4.451], [-2.521, -8.809, 4.452], [-2.515, -1.261, 4.452], [-5.042, -8.817, 4.452], [-3.78, -6.289, 5.338], [-6.286, -6.289, 5.337], [-3.778, -1.262, 5.341], [-3.786, -3.775, 5.34], [-6.299, -8.813, 5.345], [-1.245, -3.774, 5.34], [-1.252, -1.262, 5.343], [-3.781, -8.812, 5.342], [-3.792, -5.033, 6.229], [-6.277, -5.032, 6.228], [-3.784, -2.514, 6.235], [-6.298, -7.55, 6.227], [-6.298, -10.075, 6.233], [-1.256, -0.002, 6.232], [-3.782, -7.552, 6.227], [-1.242, -2.515, 6.239], [-2.516, -5.037, 7.06], [-2.516, -2.509, 7.081], [-5.037, -10.052, 7.111], [-2.522, -7.571, 7.104], [-5.04, -7.539, 7.132], [-5.035, -0.02, 7.142], [-5.034, -5.033, 7.171], [-5.027, -2.519, 7.18], [-2.519, -3.781, 7.918], [-2.521, -6.296, 7.926], [-2.519, -1.24, 7.956], [-2.527, -8.879, 8.022], [-5.046, -8.754, 8.023], [-5.041, -6.294, 8.077], [-5.035, -3.778, 8.094], [-5.036, -1.258, 8.102], [-3.705, -6.292, 8.893], [-1.338, -3.783, 8.891], [-3.693, -3.78, 8.903], [-6.377, -6.296, 8.901], [-3.79, -8.815, 8.925], [-1.335, -1.247, 8.93], [-3.699, -1.25, 8.941], [-6.304, -8.816, 8.937], [-1.684, -2.526, 9.701], [-3.386, -7.55, 9.706], [-1.69, -5.04, 9.708], [-3.312, -2.53, 9.714], [-3.332, -5.043, 9.719], [-6.727, -7.547, 9.733], [-4.196, -10.06, 9.803], [-5.877, -10.053, 9.807], [-3.863, -7.514, 10.993], [-1.266, -2.573, 11.006], [-6.295, -5.026, 11.01], [-3.651, -2.596, 11.037], [-3.717, -5.043, 11.037], [-6.353, -7.5, 11.055], [-1.253, -0.021, 11.114], [-6.305, -10.064, 11.121], [-4.975, -1.517, 12.149], [-5.048, -6.21, 12.227], [-2.612, -8.633, 12.245], [-2.467, -3.854, 12.375], [-4.713, -3.749, 14.026], [-2.76, -6.249, 14.067], [-5.879, -8.759, 14.265], [-1.544, -1.21, 14.289], [-3.734, -4.998, 14.649], [-6.825, -7.481, 14.696], [-0.643, -2.521, 14.705], [-4.968, -10.017, 14.827], [-3.183, -2.515, 15.685], [-6.244, -4.995, 15.677], [-4.286, -7.476, 15.698], [-7.484, -10.021, 15.747], [-5.649, -2.468, 16.75], [-4.976, -10.024, 16.773], [-6.85, -7.516, 16.762], [-3.724, -4.994, 16.769], [-4.682, -3.74, 17.6], [-1.525, -1.218, 17.628], [-5.921, -8.762, 17.632], [-2.772, -6.244, 17.604], [-2.158, -3.734, 18.548], [-4.032, -1.214, 18.565], [-3.417, -8.769, 18.572], [-5.293, -6.25, 18.553], [-4.662, -3.728, 19.486], [-1.512, -1.208, 19.514], [-5.939, -8.773, 19.518], [-2.786, -6.253, 19.491], [-3.724, -4.989, 20.347], [-5.584, -2.484, 20.355], [-4.99, -10.026, 20.356], [-6.903, -7.502, 20.368]]}}], "notes_on_the_results": {"notes": ["at hole barriers under 0.59 eV the Fermi level is inside r²SCAN's own valence band, whose holes may hold the barrier up", "the search could add or remove atoms at the chemical potentials given, as if from a reservoir, and the interface energy includes what that gained; had the two crystals been their only source, with pure elements left over, the same cells would give −4.62 J/m², or less if those elements reacted in turn"]}, "run_times": ["structure search with the learned potential PET-MAD, 3 runs (204 to 228 atoms): 1,034 to 1,645 s each on 16 vCPUs (AMD EPYC).", "r²SCAN relaxation in our DFT code (228 atoms): 1,221 s on 16 vCPUs (Intel Xeon).", "r²SCAN single point in our DFT code (228 atoms): 674 s on 16 vCPUs (Intel Xeon)."]}